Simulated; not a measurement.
{"formula": "MgGe2Te3", "space_group": "Immm", "property": "relaxed structure and formation energy", "method": {"name": "r²SCAN+rVV10", "program": "dft", "known_error": "On compounds with a large volume per atom in our tests, it missed measured formation enthalpies by 0.06 eV per atom and volumes by 1.7% on average. Its competing phases and elements may have used any of our builds. Put on one zero, their energies agreed within 0.13 meV per atom in nine of ten, but about one magnetic run in fifty ended in another state."}, "notes": ["The values with spin–orbit coupling rest on a further run, with no atom moved. All the others leave it out.", "The hull is built from a list of measured and predicted phases of these elements, in the same method. Most of those were relaxed by a learned potential and then loosely by DFT, which in a few left the potential's cell as it was.", "A label such as Te1 counts that element's sites, in the structure's order.", "The formation energy is relative to hcp Mg, diamond Ge and trigonal Te.", "Our list of phases has no other structure of this formula, so none was compared."], "caution": "Some of these results are doubtful; see the notes after them.", "structure": {"cell": {"a": 4.228, "b": 5.926, "c": 12.592}, "sites": [["Mg", "2a", 0, 0, 0], ["Ge", "4i", 0, 0, 0.3343], ["Te", "2d", 0.5, 0, 0.5], ["Te", "4j", 0.5, 0, 0.1662]], "relaxed_in": "r²SCAN+rVV10", "before_relaxation": {"source": "a calculated one from the Alexandria database", "space_group": "Immm", "cell": {"a": 4.275, "b": 5.983, "c": 12.708}, "sites": [["Mg", "2a", 0, 0, 0], ["Ge", "4i", 0, 0, 0.3351], ["Te", "2d", 0.5, 0, 0.5], ["Te", "4j", 0.5, 0, 0.1653]]}}, "values": {"formation_energy_eV_per_atom": -0.328, "energy_above_hull_meV_per_atom": 61, "cohesive_energy_eV_per_atom": 3.24, "band_gap_eV": 0.3, "gap_is_direct": false, "least_direct_gap_eV": 0.72, "density_g_per_cm3": 5.82, "volume_Å3_per_atom": 26.29, "magnetic_order": "none", "formation_energy_with_spin_orbit_eV_per_atom": -0.32, "band_gap_with_spin_orbit_eV": 0.23, "least_direct_gap_with_spin_orbit_eV": 0.67, "dimensions_of_bonding": 3, "is_polar": false, "nearest_neighbours_Å": {"Ge–Te": 2.96, "Mg–Te": 2.96}, "neighbours": {"Mg": "6 Te (2 at 2.96 and 4 at 2.97 Å) [MgTe₆ octahedron]", "Ge": "6 Te (2 at 2.96, 2 at 2.97 and 2 at 2.99 Å) [GeTe₆ octahedron]", "Te1": "2 Mg at 2.96 Å and 4 Ge at 2.97 Å", "Te2": "4 Ge (2 at 2.96 and 2 at 2.99 Å) and 2 Mg at 2.97 Å"}, "lowest_mixture_of_other_formulas": [{"formula": "GeTe", "space_group": "R-3m", "share_of_atoms": 0.667, "formation_energy_eV_per_atom": -0.069, "structure_is_from": "Alexandria"}, {"formula": "MgTe", "space_group": "P6_3mc", "share_of_atoms": 0.333, "formation_energy_eV_per_atom": -1.029, "structure_is_from": "the Materials Project"}], "energy_above_that_mixture_meV_per_atom": 61}, "notes_on_the_results": {"notes": ["A learned potential took the relaxation's first steps, and DFT finished it. Its relaxation looked for no distortion of lower symmetry, except any that an order of spins or orbitals brings. A separate calculation of its harmonic phonons, in the same method, gave an imaginary mode. That may mean that the crystal would distort at 0 K. These values are for the structure as given.", "With a gap as narrow as this crystal's, r²SCAN+rVV10 can put the wrong valley lowest, as it does in Ge.", "Through its 6 Te, Mg shares edges with 2 Mg and 10 Ge, and corners with 2 Mg (Mg–Te–Mg 180°) and 4 Ge. Through its 6 Te, Ge shares edges with 5 Mg and 7 Ge, and corners with 2 Mg and 4 Ge (Ge–Te–Ge 180°).", "No moments survive from a start with parallel spins.", "The band gap is indirect, from the zone-boundary point k = (0, 0, 1) to a point near k = (0.31, 0, 1). The least direct gap lies at a point near k = (0.01, 0.59, 0.01). Here k is in the reciprocal axes of the conventional cell.", "In r²SCAN+rVV10, a gap as narrow as this crystal's is often half the real one, or less."]}, "run_times": {"relaxation_and_ground_state": ["The learned potential PET-MAD, first guess at the structure, which DFT may not use (6 atoms): 20 s on 4 vCPUs (AMD EPYC).", "r²SCAN+rVV10 single point, 3 runs (6 atoms): from 7 s (72 k-points) to 12 s (243 k-points) on 4 vCPUs (AMD EPYC), summing to 27 s.", "r²SCAN+rVV10 relaxation (6 atoms, 135 k-points, 5 steps): 13 s on 4 vCPUs (AMD EPYC).", "r²SCAN+rVV10 relaxation (6 atoms, 243 k-points, 5 steps): 10 s on 16 vCPUs (AMD EPYC).", "r²SCAN+rVV10 single point with band energies (6 atoms, 144 k-points, bands at 164 k-points): 8 s on 16 vCPUs (AMD EPYC).", "r²SCAN+rVV10 single point with band energies, 3 runs (6 atoms, 144 k-points): from 10 s (bands at 30 k-points) to 12 s (bands at 64 k-points) on 4 vCPUs (AMD EPYC), summing to 33 s.", "r²SCAN+rVV10+SOC single point with band energies (6 atoms, 72 k-points, bands at 11 k-points): 7 s on 16 vCPUs (AMD EPYC).", "Together these used 13 vCPU-minutes."]}}